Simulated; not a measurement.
{"formula": "EuCu3Mn4O12", "space_group": "Im-3", "property": "magnetic moments under pressure", "method": {"name": "r²SCAN+U (U = 1.7 eV on Mn), from cells of slightly less and more volume with the shape and atoms relaxed, at 0 K", "program": "dft", "known_error": "In our tests of r²SCAN on three strongly magnetic metals, the net moment's fall with pressure was within 12% of the measured one in two of them, but three times too small in YFe₂, and in 29 crystals whose d ln m/d ln V was 1 or more, another meta-GGA found no magnetic order in half, and typically differed by a factor of two in the rest."}, "notes": ["The remaining notes are on the crystal's structure and ground state.", "r²SCAN puts Eu's filled 4f levels too high, which narrows the gap of a compound of divalent Eu or closes it, and its volume can be 5% too small. It also binds trivalent Eu too weakly, by about 0.6 eV for each Eu atom beyond its usual error, in our test against measurement.", "r²SCAN+U can choose the wrong magnetic order, or give one to a crystal that really has none."], "caution": "The crystal's structure or ground state is in some doubt; see the notes after the results.", "structure": {"cell": {"a": 7.27}, "sites": [["Eu", "2a", 0, 0, 0], ["Cu", "6b", 0, 0.5, 0.5], ["Mn", "8c", 0.25, 0.25, 0.25], ["O", "24g", 0, 0.1795, 0.301]], "relaxed_in": "r²SCAN+U (U = 1.7 eV on Mn)", "starting_structure": "a calculated one from the Materials Project"}, "values": {"log_moment_slope_with_log_volume": 0.59, "hydrostatic_bulk_modulus_GPa": 214}, "ground_state": {"method": "r²SCAN+U", "program": "dft", "energy_above_hull_meV_per_atom": 0, "magnetic_order": "ferrimagnetic", "kind_of_order_is_decided_in_this_method": false}, "notes_on_the_results": {"notes": ["With 2% less and more volume (steps of 0.02 in ln V), and the shape and atoms relaxed, in the same magnetic order, the pressure changes by +4.49 and −4.08 GPa, which is a bulk modulus of 214 GPa.", "The integral of the spin density's size, which is 1.15 μB per atom, changes by −1.14% when squeezed and by +1.20% when stretched, so d ln m/d ln V is 0.59. The net moment changes by −0.038 and +0.038 μB per formula unit.", "The remaining notes are on the crystal's structure and ground state.", "Its Eu has a moment of about 6 μB, which marks it as trivalent, or nearly so. The real trivalent ion has no moment in its ground state, since its orbital moment, which is left out here, cancels its spin. r²SCAN+U also puts its one empty majority-spin 4f level at or just above the Fermi level, which closes any real gap or makes it far too narrow.", "The magnetic order is undecided, since the states that were compared may fill their orbitals differently.", "A distortion to a lower symmetry shifts atoms by up to 0.01 Å, which is averaged out in the structure that is given.", "The crystal comes out as a metal with its U, which suits insulators: a U favours moments, and an order of charges or orbitals that would open a gap can be missed."]}, "run_times": {"this_property": ["r²SCAN+U relaxation in a fixed cell, 5 runs (20 atoms, 8×8×8 k-mesh, spin-polarised): from 37 s (1 step) to 2.0 min (4 steps) on 16 vCPUs (AMD EPYC), summing to 5.6 min."]}}